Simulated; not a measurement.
{"formula": "La3CuGeSe7", "space_group": "P6_3", "property": "relaxed structure and ground state", "method": {"name": "vdW-DF2", "program": "VASP 6.6.1", "in_general": "The crystal is relaxed with density functional theory in VASP, a plane-wave PAW code, using vdW-DF2, a nonlocal van der Waals functional, with spin. DFT starts from a learned potential's guess (PET-MAD or PET-OMat) where that lies near the starting structure, and from the starting structure too where the guess goes far. A few collinear magnetic orders are tried wherever a moment survives, and the relaxation keeps the starting symmetry unless such an order lowers it. All this is at 0 K, for perfectly ordered crystals, without zero-point energy, spin–orbit coupling or a Hubbard U. VASP gives the energies, forces and stresses, and our own optimiser moves the atoms and the cell, with the stress corrected for the finite cutoff."}, "structure": {"cell": {"a": 11.074, "c": 6.44}, "sites": [["La", "6c", 0.1303, 0.3558, 0], ["Cu", "2a", 0, 0, 0.038], ["Ge", "2b", "1/3", "2/3", 0.4166], ["Se", "2b", "1/3", "2/3", 0.7931], ["Se", "6c", 0.0941, 0.2546, 0.5257], ["Se", "6c", 0.1003, 0.5797, 0.2596]], "relaxed_in": "vdW-DF2", "starting_structure": "a measured one from the Crystallography Open Database", "before_relaxation": {"space_group": "P6_3", "cell": {"a": 10.725, "c": 6.133}, "sites": [["La", "6c", 0.1296, 0.3563, 0], ["Cu", "2a", 0, 0, 0.0308], ["Ge", "2b", "1/3", "2/3", 0.4151], ["Se", "2b", "1/3", "2/3", 0.794], ["Se", "6c", 0.0925, 0.2543, 0.5158], ["Se", "6c", 0.1014, 0.5807, 0.2646]]}}, "values": {"volume_Å3_per_atom": 28.5, "density_g_per_cm3": 5.37, "formation_energy_eV_per_atom": -1.455, "band_gap_eV": 0.94, "least_direct_gap_eV": 0.97, "magnetic_order": "none"}, "measured": ["Measured at an unlisted temperature: a = 10.725 Å and c = 6.133 Å (Journal of Alloys and Compounds 335, 5, 2002; COD 1531982). The relaxed volume is 11.9% larger. In the measured cell, the relaxed fractional coordinates put every atom within 0.06 Å of its measured place."], "notes_on_the_results": {"notes": ["Relaxed La₃CuGeSe₇: space group P6_3, 24 atoms in the primitive cell, 28.50 Å³ per atom, 5.37 g/cm³", "Neighbours: La has 8 Se at 3.08 to 3.53 Å and 1 Cu at 3.46 Å. Cu has 3 Se at 2.47 Å, 2 Cu at 3.22 Å and 3 La at 3.46 Å [CuSe₃ trigonal plane]. Ge has 4 Se (1 at 2.42 and 3 at 2.48 Å) [GeSe₄ tetrahedron, angles 104 to 114°]. Se1 has 1 Ge at 2.42 Å and 3 La at 3.31 Å. Se2 has 1 Cu at 2.47 Å and 4 La at 3.08 to 3.53 Å. Se3 has 1 Ge at 2.48 Å and 3 La (1 at 3.14, 1 at 3.25 and 1 at 3.35 Å).", "Formation energy: −1.455 eV per atom, from double hcp La (space group P6_3/mmc), fcc Cu (space group Fm-3m), Ge (space group Fd-3m) and trigonal Se (space group P3_121).", "Magnetism: no moments survive from a start with parallel spins.", "Band gap (vdW-DF2): 0.94 eV, indirect, from a point near k = (0, 0, 0.15) to a point near k = (0, 0, 0.34). At their nearest, the two edges' k-points lie 0.19 Å⁻¹ apart. The least direct gap is 0.97 eV, at a point near k = (0, 0, 0.32). Here k is in the reciprocal axes of the conventional cell."]}, "run_times": {"this_calculation": ["The learned potential PET-MAD, first guess at the structure, which DFT may not use (24 atoms): 16 s on 4 vCPUs (Intel Xeon).", "VASP, vdW-DF2 single point, 2 runs (24 atoms): 3.8 min (12 k-points, spin-polarised, light settings) and 7.5 min (45 k-points) on 32 vCPUs (AMD EPYC).", "The learned potential PET-OMat, finite-difference Hessian to precondition DFT's relaxation, 2 runs (24 atoms): 12 s each on 4 vCPUs (AMD EPYC).", "VASP, vdW-DF2 relaxation, 2 runs (24 atoms): 6.2 min (12 k-points, 5 steps) and 21 min (36 k-points, 3 steps) on 32 vCPUs.", "VASP, vdW-DF2 single point with band energies (24 atoms, 45 k-points, bands at 72 k-points): 30 min on 32 vCPUs (Intel Xeon).", "Together these used 37 vCPU-hours."]}}